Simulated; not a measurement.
{"formula": "Ce3Al", "space_group": "P6_3/mmc", "property": "relaxed structure and formation energy", "method": {"name": "r²SCAN", "program": "dft", "known_error": "On alloys and other crystals with few anions or none in our tests, it missed measured formation enthalpies by 0.05 eV per atom and volumes by 1.5% on average. Its competing phases and elements may have used any of our builds. Put on one zero, their energies agreed within 0.13 meV per atom in nine of ten, but about one magnetic run in fifty ended in another state."}, "notes": ["The hull is built from a list of measured and predicted phases of these elements, in the same method. Most of those were relaxed by a learned potential and then loosely by DFT, which in a few left the potential's cell as it was.", "The states at the Fermi level are averaged over about 0.1 eV.", "The formation energy is relative to fcc Ce and fcc Al.", "A real form can lie above another if it is made at high pressure or temperature. DFT can also misrank two forms, as r²SCAN puts rutile above anatase, and hcp Co above bcc.", "r²SCAN leaves the 4f electron of trivalent Ce at the Fermi level, which can make an insulator a metal. A partly filled 4f shell has several states in r²SCAN, and a calculation can end in one that is up to 0.1 eV per atom above the lowest.", "r²SCAN can give a metal moments that are too large, or that the real one lacks, and can choose the wrong order.", "The moment on Ce is the spin alone, without the orbital moment, which opposes the spin and is usually larger."], "caution": "Some of these results are doubtful; see the notes after them.", "values": {"formation_energy_eV_per_atom": -0.212, "energy_above_hull_meV_per_atom": 17, "cohesive_energy_eV_per_atom": 4.09, "band_gap_eV": 0.0, "states_at_fermi_level_per_eV_per_atom": 1.79, "unenhanced_sommerfeld_coefficient_mJ_per_K2_per_mol_of_atoms": 4.21, "density_g_per_cm3": 7.03, "volume_Å3_per_atom": 26.43, "magnetic_order": "antiferromagnetic", "kind_of_order_is_decided_in_this_method": false, "net_moment_μB_per_formula_unit": 0.0, "dimensions_of_bonding": 3, "is_polar": false, "nearest_neighbours_Å": {"Ce–Ce": 3.04, "Ce–Al": 3.19}, "neighbours": {"Ce": "8 Ce (2 at 3.04, 4 at 3.43 and 2 at 3.73 Å) and 4 Al (2 at 3.19 and 2 at 3.39 Å) [anticuboctahedron]", "Al": "12 Ce (6 at 3.19 and 6 at 3.39 Å) [anticuboctahedron]"}, "lowest_mixture_of_other_formulas": [{"formula": "Ce17Al12", "space_group": "I-43m", "share_of_atoms": 0.604, "formation_energy_eV_per_atom": -0.352, "structure_is_by_analogy": true}, {"formula": "Ce", "share_of_atoms": 0.396}], "energy_above_that_mixture_meV_per_atom": 1}, "measured": ["Measured at an unlisted temperature: a = 7.043 Å and c = 5.451 Å (Havinga, Journal of the Less-Common Metals 41, 241, 1975; COD 1540060). The relaxed volume is 9.7% smaller. In the measured cell, the relaxed fractional coordinates put every atom within 0.09 Å of its measured place.", "The measured enthalpy of formation is −0.28 ± 0.02 eV per atom, at 300 K, by direct isoperibol calorimetry, taken here to be of the form with space group P6_3/mmc (Borzone et al., Metallurgical Transactions A, 1991).", "A measured enthalpy of formation is usually for about 298 K, and from the elements in their standard states. It includes zero-point motion and the heat that the compound and its elements take up from 0 K, which a calculated formation energy leaves out.", "Measured: Sommerfeld coefficient 63.8 mJ/(K²·mol of atoms) (α, Ni3Sn type, high-temperature value, above magnetic order, specific heat).", "Measured: band gap 0 eV (α, Ni3Sn type, a metal, no gap).", "Measured: density 6.342 g/cm³ (hexagonal, X-ray density).", "Measured: formation enthalpy -22 kcal/mol (298 K).", "Measured: formation enthalpy -110 kJ/mol (give or take 0.02, at 300 K, by direct isoperibol calorimetry).", "Measured: volume 29.27 Å³/atom (diffraction)."], "structure": {"cell": {"a": 6.764, "c": 5.336}, "sites": [["Ce", "6h", 0.8164, 0.6328, 0.25], ["Al", "2c", "1/3", "2/3", 0.25]], "relaxed_in": "r²SCAN", "before_relaxation": {"source": "a measured one from the Crystallography Open Database", "space_group": "P6_3/mmc", "cell": {"a": 7.043, "c": 5.451}, "sites": [["Ce", "6h", 0.8238, 0.6476, 0.25], ["Al", "2c", "1/3", "2/3", 0.25]]}}, "notes_on_the_results": {"notes": ["DFT reaches this structure both by itself and after a learned potential has taken the relaxation's first steps. No distortion of lower symmetry was looked for, except any that an order of spins or orbitals brings, so the crystal may be unstable against one.", "Its volume ends 10% smaller than in the measured structure from which it began, which is beyond the usual error.", "The crystal lies 17 meV per atom above another structure of this formula, one from the Materials Project in space group Pm-3m. That structure has a formation energy of −0.229 eV per atom and 26.8 Å³ per atom, and is listed with 4 atoms in its primitive cell. On its own mesh of k-points, that structure's gap is zero in r²SCAN. The Materials Project or the COD lists a sample in that space group.", "The relaxed crystal is itself among the listed phases, one from the Materials Project, and the Materials Project or the COD lists a sample in its space group.", "The magnetic order is undecided, since the lowest states are too close to rank with confidence."]}, "run_times": {"relaxation_and_ground_state": ["r²SCAN single point, 11 runs (8 atoms, spin-polarised): from 33 s (80 k-points) to 3.3 min (288 k-points, light settings) on 4 vCPUs, summing to 23 min.", "r²SCAN single point, 4 runs (spin-polarised, light settings): from 52 s to 2.8 min (both of those: 16 atoms, 144 k-points) on 16 vCPUs (AMD EPYC), summing to 7.4 min.", "r²SCAN relaxation (8 atoms, 252 k-points, spin-polarised, 7 steps): 2.9 min on 16 vCPUs (Intel Xeon).", "r²SCAN relaxation, 2 runs (8 atoms, 80 k-points, spin-polarised, 5 steps): 61 s to 1.8 min each on 4 vCPUs.", "r²SCAN single point (8 atoms, 288 k-points, light settings): 9 s on 4 vCPUs (AMD EPYC).", "r²SCAN single point, 5 runs (16 atoms, spin-polarised): from 17 s (144 k-points, light settings) to 30 s (320 k-points) on 16 vCPUs (AMD EPYC), summing to 1.8 min.", "r²SCAN relaxation (16 atoms, 144 k-points, spin-polarised, 7 steps): 41 s on 16 vCPUs (AMD EPYC).", "r²SCAN single point with band energies (16 atoms, 320 k-points, bands at 82 k-points, spin-polarised): 53 s on 16 vCPUs (AMD EPYC).", "Together these used 5.4 vCPU-hours."]}}